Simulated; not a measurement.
{"formula": "C8H24F6N7NiP", "space_group": "P-1", "property": "band gap and magnetic moments under pressure", "method": {"name": "r²SCAN+rVV10, from cells of slightly less and more volume with the shape and atoms relaxed, at 0 K", "program": "dft", "known_error": "In our tests of r²SCAN on nine mostly stiff crystals without moments, the gap's dE/d ln V was on average 1.0 eV from the measured one and its dE/dP 7 meV per GPa, though a soft crystal's error per GPa can be many times that, and those tests say nothing of a magnet's slopes."}, "notes": ["Its molecules, chains or layers are only weakly bound to one another, so the modulus, and any slope per GPa, is rough.", "The remaining notes are on the crystal's structure and ground state.", "r²SCAN makes azides too stable beside N₂. So an azide can seem stable though the real one would release energy by giving off N₂.", "Without a U, the gap in r²SCAN+rVV10 of a compound with moments on an open d shell can be several times too narrow.", "r²SCAN+rVV10 can choose the wrong magnetic order, or give one to a crystal that really has none."], "caution": "Some of these results are doubtful; see the notes after them.", "values": {"gap_slope_with_pressure_meV_per_GPa": -13.1, "gap_slope_with_log_volume_eV": 0.22, "least_direct_gap_slope_with_log_volume_eV": 0.15, "log_moment_slope_with_log_volume": null, "hydrostatic_bulk_modulus_GPa": 16.4}, "structure": {"cell": {"a": 6.262, "b": 8.582, "c": 8.578, "alpha": 115.95, "beta": 91.28, "gamma": 109.91}, "sites": [["Ni", "1a", 0, 0, 0], ["C", "2i", 0.1098, 0.3744, 0.3381], ["C", "2i", 0.1371, 0.3829, 0.0626], ["C", "2i", 0.1651, 0.2784, 0.8741], ["C", "2i", 0.4436, 0.3586, 0.2165], ["P", "1f", 0.5, 0, 0.5], ["N", "1d", 0.5, 0, 0], ["N", "2i", 0.0232, 0.0757, 0.8008], ["N", "2i", 0.1915, 0.302, 0.1715], ["N", "2i", 0.298, 0.9407, 0.9579], ["H", "2i", 0.0437, 0.6334, 0.9379], ["H", "2i", 0.0781, 0.6734, 0.6908], ["H", "2i", 0.1405, 0.9521, 0.2517], ["H", "2i", 0.0892, 0.0005, 0.7012], ["H", "2i", 0.1156, 0.3357, 0.7941], ["H", "2i", 0.158, 0.3207, 0.4216], ["H", "2i", 0.1897, 0.5286, 0.4093], ["H", "2i", 0.2461, 0.534, 0.1226], ["H", "2i", 0.3449, 0.2953, 0.8692], ["H", "2i", 0.479, 0.2871, 0.2862], ["H", "2i", 0.5278, 0.5111, 0.3021], ["H", "2i", 0.4842, 0.6803, 0.9026], ["F", "2i", 0.2426, 0.8658, 0.4958], ["F", "2i", 0.4024, 0.1557, 0.5103], ["F", "2i", 0.4426, 0.9017, 0.2861]], "relaxed_in": "r²SCAN+rVV10", "starting_structure": "a measured one from the Crystallography Open Database"}, "ground_state": {"method": "r²SCAN+rVV10", "program": "dft", "energy_above_hull_meV_per_atom": 186, "band_gap_eV": 2.6, "magnetic_order": "antiferromagnetic"}, "notes_on_the_results": {"notes": ["With 2% less and more volume (steps of 0.02 in ln V), and the shape and atoms relaxed, in the same magnetic order, the pressure changes by +0.36 and −0.30 GPa, which is a bulk modulus of 16.4 GPa. Each 1% of volume changes a by 0.15%, b by 0.43% and c by 0.47%, and the angles too.", "The r²SCAN+rVV10 gap changes by −5 meV when squeezed and by +3 meV when stretched, so dE/d ln V is 0.22 eV and dE/dP is −13.1 meV per GPa.", "The least direct gap changes by −4 meV when squeezed and by +2 meV when stretched, so its dE/d ln V is 0.15 eV and its dE/dP is −9.3 meV per GPa.", "The moments are too weak for a slope, at 0.045 μB per atom. From the squeezed cell to the stretched one, the integral of the spin density's size is 0.045, 0.045 and 0.045 μB per atom.", "A slope of under 1 eV in the volume is within the method's error, so even its sign is unsure.", "The remaining notes are on the crystal's structure and ground state.", "Its volume ends 10% smaller than in the measured structure from which it began. The calculation leaves out thermal and zero-point expansion."]}, "run_times": {"this_property": ["r²SCAN+rVV10 relaxation in a fixed cell, 11 runs (94 atoms, 60 k-points, spin-polarised): from 90 s (2 steps) to 3.2 min (7 steps) on 16 vCPUs (AMD EPYC), summing to 24 min.", "r²SCAN+rVV10 single point with band energies, 3 runs (94 atoms, 60 k-points, bands at 65 k-points, spin-polarised): 1.8 to 2.9 min each on 16 vCPUs (AMD EPYC), summing to 6.5 min.", "Together these used 8.2 vCPU-hours."]}}